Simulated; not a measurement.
{"formula": "Bi2CdRhO6", "space_group": "R3", "property": "relaxed structure and formation energy", "method": {"name": "r²SCAN", "program": "dft", "known_error": "On oxides and halides in our tests, it missed measured formation enthalpies by 0.07 eV per atom and volumes by 1% on average. Its competing phases and elements may have used any of our builds. Put on one zero, their energies agreed within 0.13 meV per atom in nine of ten, but about one magnetic run in fifty ended in another state."}, "notes": ["A learned potential took the relaxation's first steps, and DFT finished it. No distortion of lower symmetry was looked for, except any that an order of spins or orbitals brings, so the crystal may be unstable against one.", "The hull is built from a list of measured and predicted phases of these elements, in the same method. Most of those were relaxed by a learned potential and then loosely by DFT, which in a few left the potential's cell as it was.", "In our tests the cohesive energies of 22 transition metals missed by 0.4 eV per atom on average, and a compound carries its elements' errors in proportion.", "Without spin–orbit coupling, which lowers free atoms of Tl, Pb, Bi and Po, the cohesive energy is too high.", "A label such as Bi1 counts that element's sites, in the structure's order.", "The formation energy is relative to rhombohedral Bi, hcp Cd, fcc Rh and O₂ molecules.", "Our list of phases has no other structure of this formula, so none was compared.", "Without a U, r²SCAN can turn an insulating oxide or halide with moments into a metal.", "The magnetic orders were compared without spin–orbit coupling, which is strong on Rh, and can change which is lowest.", "r²SCAN can give a metal moments that are too large, or that the real one lacks, and can choose the wrong order."], "caution": "Some of these results are doubtful; see the notes after them.", "structure": {"cell": {"a": 5.763, "c": 14.294}, "sites": [["Bi", "3a", 0, 0, 0], ["Bi", "3a", 0, 0, 0.4903], ["Cd", "3a", 0, 0, 0.2235], ["Rh", "3a", 0, 0, 0.7043], ["O", "9b", 0.069, 0.3384, 0.774], ["O", "9b", 0.085, 0.6976, 0.2815]], "relaxed_in": "r²SCAN", "before_relaxation": {"source": "a calculated one from the Alexandria database", "space_group": "R3", "cell": {"a": 5.809, "c": 14.716}, "sites": [["Bi", "3a", 0, 0, 0], ["Bi", "3a", 0, 0, 0.4893], ["Cd", "3a", 0, 0, 0.2208], ["Rh", "3a", 0, 0, 0.7004], ["O", "9b", 0.0606, 0.3359, 0.7701], ["O", "9b", 0.0773, 0.6889, 0.278]]}}, "values": {"formation_energy_eV_per_atom": -1.127, "energy_above_hull_meV_per_atom": 67, "cohesive_energy_eV_per_atom": 3.94, "band_gap_eV": 0.0, "states_at_fermi_level_per_eV_per_atom": 0.17, "unenhanced_sommerfeld_coefficient_mJ_per_K2_per_mol_of_atoms": 0.39, "density_g_per_cm3": 8.84, "volume_Å3_per_atom": 13.71, "magnetic_order": "ferromagnetic", "kind_of_order_is_decided_in_this_method": true, "net_moment_μB_per_formula_unit": 1.0, "formation_energy_with_spin_orbit_eV_per_atom": -1.036, "band_gap_with_spin_orbit_eV": 0.0, "states_at_fermi_level_with_spin_orbit_per_eV_per_atom": 0.2, "dimensions_of_bonding": 3, "is_polar": true, "nearest_neighbours_Å": {"Rh–O": 1.99, "Cd–O": 2.19, "Bi–O": 2.32}, "neighbours": {"Bi1": "6 O (3 at 2.32 and 3 at 2.39 Å)", "Bi2": "6 O (3 at 2.35 and 3 at 2.41 Å)", "Cd": "6 O (3 at 2.19 and 3 at 2.40 Å) [CdO₆ octahedron, angles 78 to 107°]", "Rh": "6 O (3 at 1.99 and 3 at 2.04 Å) [RhO₆ octahedron, angles 83 to 98°]", "O1": "1 Rh at 2.04 Å, 2 Bi at 2.32 and 2.41 Å and 1 Cd at 2.40 Å", "O2": "1 Rh at 1.99 Å, 1 Cd at 2.19 Å and 2 Bi at 2.35 and 2.39 Å"}, "shortest_distances_of_other_pairs_Å": {"Bi–Rh": 3.06, "Bi–Cd": 3.19, "Cd–Rh": 3.94}, "lowest_mixture_of_other_formulas": [{"formula": "Bi2Rh2O7", "space_group": "Fd-3m", "share_of_atoms": 0.55, "formation_energy_eV_per_atom": -1.126, "structure_is_from": "the Materials Project"}, {"formula": "Bi2CdO4", "space_group": "I4_1/amd", "share_of_atoms": 0.35, "formation_energy_eV_per_atom": -1.282, "structure_is_from": "the Materials Project"}, {"formula": "CdO", "space_group": "Fm-3m", "share_of_atoms": 0.1, "formation_energy_eV_per_atom": -1.257, "structure_is_from": "the Materials Project"}], "energy_above_that_mixture_meV_per_atom": 67}, "notes_on_the_results": {"notes": ["The values with spin–orbit coupling rest on a further run, with no atom moved and the spins started along c. All the others leave it out. In our tests on four compounds of Pb, formation energies lay 0.12 eV per atom below measured enthalpies on average without the coupling, and 0.03 below with it. The coupling's change in the states at the Fermi level is only rough, above all near a band's edge, since its tetrahedra aren't corrected for the bands' curvature. The states vary steeply with energy near the Fermi level, so their average can be far from the density at that level itself.", "The states at the Fermi level are averaged over about 0.1 eV. Its bands overlap so little that this average may be what gives it most of them, so they and the Sommerfeld coefficient are only rough.", "Through its 6 O, Bi1 shares a face with 1 Cd, edges with 3 Rh, and corners with 6 Bi (Bi–O–Bi 116 to 124°) and 3 Cd. Through its 6 O, Bi2 shares a face with 1 Rh, edges with 3 Cd, and corners with 6 Bi (Bi–O–Bi 116 to 124°) and 3 Rh. Through its 6 O, Cd shares a face with 1 Bi, edges with 3 Bi, and corners with 3 Bi and 6 Rh. Through its 6 O, Rh shares a face with 1 Bi, edges with 3 Bi, and corners with 3 Bi and 6 Cd.", "The Rh ions lie on a symmetry axis and, by a rough count from the net moment, may have their d level partly filled, and no run started from a Jahn–Teller distortion that alternates from ion to ion. So r²SCAN could have missed a gap that needs such a distortion, or an order of the orbitals or charges.", "It has no gap, as the valence and conduction bands overlap, by at least 0.19 eV.", "With spin–orbit coupling it has no gap, as the valence and conduction bands, of both spins together, overlap by at least 0.18 eV. Without it there is none, as they overlap by at least 0.19 eV. The two overlaps come from different k-points, so a change in them needn't all be the coupling's."]}, "run_times": {"relaxation_and_ground_state": ["The learned potential PET-MAD, first guess at the structure, which DFT may not use (10 atoms): 13 s on 4 vCPUs (AMD EPYC).", "r²SCAN single point, 6 runs: from 11 s (10 atoms, 5×5×5 k-mesh, light settings) to 30 s (20 atoms, 64 k-points, spin-polarised, light settings) on 4 vCPUs (Intel Xeon), summing to 2.0 min.", "r²SCAN single point, 7 runs (spin-polarised): from 22 s (20 atoms, 64 k-points, light settings) to 9.9 min (40 atoms, 256 k-points) on 16 vCPUs (Intel Xeon), summing to 14 min.", "r²SCAN relaxation, 3 runs (spin-polarised, 6 steps): from 22 s (20 atoms, 64 k-points) to 5.0 min (40 atoms, 84 k-points) on 16 vCPUs (Intel Xeon), summing to 5.8 min.", "r²SCAN single point with band energies, 5 runs (10 atoms, 1,024 k-points, spin-polarised): from 24 s (bands at 33 k-points) to 1.7 min (bands at 982 k-points) on 16 vCPUs (Intel Xeon), summing to 4.2 min.", "r²SCAN single point with density of states (10 atoms, 5×5×5 k-mesh, 10×10×10 k-mesh for the density of states, spin-polarised): 17 s on 16 vCPUs (Intel Xeon).", "r²SCAN+SOC single point with density of states (10 atoms, 5×5×5 k-mesh, 10×10×10 k-mesh for the density of states): 59 s on 16 vCPUs (Intel Xeon).", "r²SCAN+SOC single point with band energies (10 atoms, 5×5×5 k-mesh, bands at 15 k-points): 14 s on 16 vCPUs (Intel Xeon).", "Together these used 7.1 vCPU-hours."]}}